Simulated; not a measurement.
{"series": "The ions of IrClBrₙ, in the gas", "what_changes": "the number of Br ligands, n", "about": "These values are gathered from the members' own records, and the series may have further members that aren't given here. A pair of members is compared in the methods that have both. The methods disagree on it if two put it in opposite orders, each by more than any stated margin, and it's otherwise too close to tell if one is within that margin. Signs are counted likewise. A percentage is null where the mean size is within the margin. Agreement between methods doesn't show that they're right.", "quantities": [{"quantity": "the vertical ionisation energy, in eV", "methods_and_checks": ["Single points in PySCF, in a triple-zeta basis with diffuse functions (quadruple zeta for CCSD(T)), on ωB97X-D3(BJ) structures, with a shared spin–orbit shift and, unless the value is vertical, zero-point energy. A member may never have been made. The check that follows covers only the members that are marked as within it. On 24 measured vertical ionisation energies of transition metals' compounds (d⁰ and d¹⁰ halides and oxides, metallocenes and two carbonyls), ωB97M-V is off by a mean of 0.22 eV (2.3%), which passes the limit of 5% that was set beforehand, as do its trends."], "members": [{"member": "IrCl", "note": "The lowest state of IrCl⁺ at the neutral's structure differs from the neutral's by more than one electron's orbital, so a spectrum's first strong band may be another's.", "ωB97M-V": 9.13, "PBE0-D3(BJ)": 9.03, "r²SCAN-D4": 9.11, "B2GP-PLYP-D3(BJ)": 9.12, "CCSD(T)": 9.08}, {"member": "IrClBr", "ωB97M-V": 9.93, "PBE0-D3(BJ)": 9.61, "r²SCAN-D4": 9.55, "B2GP-PLYP-D3(BJ)": 9.69, "CCSD(T)": 9.81}, {"member": "IrClBr2", "ωB97M-V": 9.52, "PBE0-D3(BJ)": 9.25, "r²SCAN-D4": 9.02, "B2GP-PLYP-D3(BJ)": 9.16, "CCSD(T)": 9.35}, {"member": "IrClBr3", "note": "The methods disagree on the spin of IrClBr3: the quartet is lower in PBE0-D3(BJ) and r²SCAN-D4, by up to 0.16 eV. The relaxed IrClBr3 is taken as the doublet in every method. In ωB97M-V, IrClBr3⁺ at the neutral's structure is a mixture of spins (⟨S²⟩ is 0.53, against 0.00 for a pure singlet), and no energy is corrected for that.", "ωB97M-V": 9.33, "PBE0-D3(BJ)": 9.02, "r²SCAN-D4": 8.76, "B2GP-PLYP-D3(BJ)": 8.83, "CCSD(T)": 9.1}], "agreement": {"margin": 0.05, "all methods": {"on_each_member's_sign": {"agree": 4, "disagree": 0}, "on_each_pair's_order": {"agree": 4, "disagree": 2}}, "PBE0-D3(BJ) against ωB97M-V": {"on_each_member's_sign": {"agree": 4, "disagree": 0}, "on_each_pair's_order": {"agree": 5, "disagree": 0, "too_close_to_tell": 1}, "mean_difference": -0.25, "mean_absolute_difference_as_percent_of_the_mean_size": 2.6, "mean_absolute_difference_in_changes_between_members_as_percent_of_their_mean_size": 27.0}, "r²SCAN-D4 against ωB97M-V": {"on_each_member's_sign": {"agree": 4, "disagree": 0}, "on_each_pair's_order": {"agree": 4, "disagree": 2}, "mean_difference": -0.368, "mean_absolute_difference_as_percent_of_the_mean_size": 3.9, "mean_absolute_difference_in_changes_between_members_as_percent_of_their_mean_size": 68.3}, "B2GP-PLYP-D3(BJ) against ωB97M-V": {"on_each_member's_sign": {"agree": 4, "disagree": 0}, "on_each_pair's_order": {"agree": 4, "disagree": 1, "too_close_to_tell": 1}, "mean_difference": -0.278, "mean_absolute_difference_as_percent_of_the_mean_size": 2.9, "mean_absolute_difference_in_changes_between_members_as_percent_of_their_mean_size": 61.4}, "CCSD(T) against ωB97M-V": {"on_each_member's_sign": {"agree": 4, "disagree": 0}, "on_each_pair's_order": {"agree": 5, "disagree": 0, "too_close_to_tell": 1}, "mean_difference": -0.143, "mean_absolute_difference_as_percent_of_the_mean_size": 1.5, "mean_absolute_difference_in_changes_between_members_as_percent_of_their_mean_size": 22.8}}}, {"quantity": "the adiabatic ionisation energy, in eV", "methods_and_checks": ["Single points in PySCF, in a triple-zeta basis with diffuse functions (quadruple zeta for CCSD(T)), on ωB97X-D3(BJ) structures, with a shared spin–orbit shift and, unless the value is vertical, zero-point energy. A member may never have been made. Each ion has the lowest form that any start reached. Other isomers weren't searched for, and may lie lower. The check that follows covers only the members that are marked as within it. On 23 measured adiabatic ionisation energies of transition metals' compounds (small oxides, carbonyls, Cp compounds and three monofluorides), ωB97M-V is off by a mean of 0.22 eV (2.9%), which passes the limit of 5% that was set beforehand, as do its trends."], "members": [{"member": "IrCl", "ωB97M-V": 9.02, "PBE0-D3(BJ)": 8.96, "r²SCAN-D4": 9.05, "B2GP-PLYP-D3(BJ)": 9.09, "CCSD(T)": 9.03}, {"member": "IrClBr", "note": "The triplet of IrClBr⁺ lies too close to its quintet to be sure of its spin.", "ωB97M-V": 9.91, "PBE0-D3(BJ)": 9.59, "r²SCAN-D4": 9.54, "B2GP-PLYP-D3(BJ)": 9.68, "CCSD(T)": 9.8}, {"member": "IrClBr2", "note": "The methods disagree on the spin of IrClBr2⁺: the doublet is lower in B2GP-PLYP-D3(BJ), by up to 0.04 eV. The relaxed IrClBr2⁺ is taken as the quartet in every method.", "ωB97M-V": 9.43, "PBE0-D3(BJ)": 9.16, "r²SCAN-D4": 8.96, "B2GP-PLYP-D3(BJ)": 9.08, "CCSD(T)": 9.3}, {"member": "IrClBr3", "note": "The methods disagree on the spin of IrClBr3: the quartet is lower in PBE0-D3(BJ) and r²SCAN-D4, by up to 0.16 eV. The relaxed IrClBr3 is taken as the doublet in every method.", "ωB97M-V": 9.02, "PBE0-D3(BJ)": 8.75, "r²SCAN-D4": 8.53, "B2GP-PLYP-D3(BJ)": 8.61, "CCSD(T)": 8.84}], "agreement": {"margin": 0.05, "all methods": {"on_each_member's_sign": {"agree": 4, "disagree": 0}, "on_each_pair's_order": {"agree": 4, "disagree": 1, "too_close_to_tell": 1}}, "PBE0-D3(BJ) against ωB97M-V": {"on_each_member's_sign": {"agree": 4, "disagree": 0}, "on_each_pair's_order": {"agree": 5, "disagree": 0, "too_close_to_tell": 1}, "mean_difference": -0.23, "mean_absolute_difference_as_percent_of_the_mean_size": 2.5, "mean_absolute_difference_in_changes_between_members_as_percent_of_their_mean_size": 25.3}, "r²SCAN-D4 against ωB97M-V": {"on_each_member's_sign": {"agree": 4, "disagree": 0}, "on_each_pair's_order": {"agree": 4, "disagree": 1, "too_close_to_tell": 1}, "mean_difference": -0.325, "mean_absolute_difference_as_percent_of_the_mean_size": 3.6, "mean_absolute_difference_in_changes_between_members_as_percent_of_their_mean_size": 53.9}, "B2GP-PLYP-D3(BJ) against ωB97M-V": {"on_each_member's_sign": {"agree": 4, "disagree": 0}, "on_each_pair's_order": {"agree": 4, "disagree": 0, "too_close_to_tell": 2}, "mean_difference": -0.23, "mean_absolute_difference_as_percent_of_the_mean_size": 2.8, "mean_absolute_difference_in_changes_between_members_as_percent_of_their_mean_size": 50.6}, "CCSD(T) against ωB97M-V": {"on_each_member's_sign": {"agree": 4, "disagree": 0}, "on_each_pair's_order": {"agree": 5, "disagree": 0, "too_close_to_tell": 1}, "mean_difference": -0.102, "mean_absolute_difference_as_percent_of_the_mean_size": 1.2, "mean_absolute_difference_in_changes_between_members_as_percent_of_their_mean_size": 19.2}}}, {"quantity": "the adiabatic electron affinity, in eV", "methods_and_checks": ["Single points in PySCF, in a triple-zeta basis with diffuse functions (quadruple zeta for CCSD(T)), on ωB97X-D3(BJ) structures, with a shared spin–orbit shift and, unless the value is vertical, zero-point energy. A member may never have been made. Each ion has the lowest form that any start reached. Other isomers weren't searched for, and may lie lower. The check that follows covers only the members that are marked as within it. On 36 measured adiabatic electron affinities of transition metals' compounds (mostly oxides and carbonyls, with only two halides), ωB97M-V is off by a mean of 0.20 eV (9.8%), which passes the limit of 12% that was set beforehand, as do its trends."], "members": [{"member": "IrCl", "note": "The spin–orbit shift, which is only rough for a transition metal's ions, is 0.16 eV for this value. The doublet of IrCl⁻ lies too close to its quartet to be sure of its spin.", "ωB97M-V": 1.75, "PBE0-D3(BJ)": 1.84, "r²SCAN-D4": 1.94, "B2GP-PLYP-D3(BJ)": 1.87, "CCSD(T)": 1.99}, {"member": "IrClBr", "ωB97M-V": 3.11, "PBE0-D3(BJ)": 2.99, "r²SCAN-D4": 2.92, "B2GP-PLYP-D3(BJ)": 3.11, "CCSD(T)": 3.12}, {"member": "IrClBr2", "note": "The quartet of IrClBr2⁻ lies too close to its doublet to be sure of its spin.", "ωB97M-V": 3.55, "PBE0-D3(BJ)": 3.26, "r²SCAN-D4": 3.08, "B2GP-PLYP-D3(BJ)": 3.32, "CCSD(T)": 3.44}, {"member": "IrClBr3", "note": "The methods disagree on the spin of IrClBr3: the quartet is lower in PBE0-D3(BJ) and r²SCAN-D4, by up to 0.16 eV. The relaxed IrClBr3 is taken as the doublet in every method. In r²SCAN-D4 the adiabatic affinity is above the vertical detachment energy, by up to 0.12 eV in electronic energy, which a method's own lowest structures and states couldn't give. These are single points on ωB97X-D3(BJ)'s, so at least one of the two values is poor there.", "ωB97M-V": 4.64, "PBE0-D3(BJ)": 4.35, "r²SCAN-D4": 4.21, "B2GP-PLYP-D3(BJ)": 4.22, "CCSD(T)": 4.51}], "agreement": {"margin": 0.05, "all methods": {"on_each_member's_sign": {"agree": 4, "disagree": 0}, "on_each_pair's_order": {"agree": 6, "disagree": 0}}, "PBE0-D3(BJ) against ωB97M-V": {"on_each_member's_sign": {"agree": 4, "disagree": 0}, "on_each_pair's_order": {"agree": 6, "disagree": 0}, "mean_difference": -0.152, "mean_absolute_difference_as_percent_of_the_mean_size": 6.1, "mean_absolute_difference_in_changes_between_members_as_percent_of_their_mean_size": 14.4}, "r²SCAN-D4 against ωB97M-V": {"on_each_member's_sign": {"agree": 4, "disagree": 0}, "on_each_pair's_order": {"agree": 6, "disagree": 0}, "mean_difference": -0.225, "mean_absolute_difference_as_percent_of_the_mean_size": 9.8, "mean_absolute_difference_in_changes_between_members_as_percent_of_their_mean_size": 24.4}, "B2GP-PLYP-D3(BJ) against ωB97M-V": {"on_each_member's_sign": {"agree": 4, "disagree": 0}, "on_each_pair's_order": {"agree": 6, "disagree": 0}, "mean_difference": -0.132, "mean_absolute_difference_as_percent_of_the_mean_size": 5.9, "mean_absolute_difference_in_changes_between_members_as_percent_of_their_mean_size": 20.3}, "CCSD(T) against ωB97M-V": {"on_each_member's_sign": {"agree": 4, "disagree": 0}, "on_each_pair's_order": {"agree": 6, "disagree": 0}, "mean_difference": 0.0025, "mean_absolute_difference_as_percent_of_the_mean_size": 3.8, "mean_absolute_difference_in_changes_between_members_as_percent_of_their_mean_size": 13.5}}}, {"quantity": "the peak of the total cross section for ionisation by electrons, in Å²", "methods_and_checks": ["The binary-encounter-Bethe (BEB) model, on PySCF's Hartree–Fock orbitals with its threshold moved to DFT's ionisation energy, or on G₀W₀'s levels from ωB97X-D3(BJ). Both have core potentials beyond Ne. On 1 measured peak cross section of a transition metal's compound, BEB on Hartree–Fock's levels is off by 0.30 Å² (2.0%), but that is too few to judge."], "members": [{"member": "IrCl", "BEB on Hartree–Fock's levels": 9.42, "BEB on G₀W₀'s levels": 11.0}, {"member": "IrClBr", "BEB on Hartree–Fock's levels": 11.5, "BEB on G₀W₀'s levels": 13.5}, {"member": "IrClBr2", "BEB on Hartree–Fock's levels": 15.0, "BEB on G₀W₀'s levels": 18.1}, {"member": "IrClBr3", "note": "The methods disagree on the spin of IrClBr3: the quartet is lower in PBE0-D3(BJ) and r²SCAN-D4, by up to 0.16 eV. The relaxed IrClBr3 is taken as the doublet in every method.", "BEB on Hartree–Fock's levels": 18.7, "BEB on G₀W₀'s levels": 22.3}], "agreement": {"BEB on G₀W₀'s levels against BEB on Hartree–Fock's levels": {"on_each_member's_sign": {"agree": 4, "disagree": 0}, "on_each_pair's_order": {"agree": 6, "disagree": 0}, "mean_difference": 2.57, "mean_absolute_difference_as_percent_of_the_mean_size": 18.8, "mean_absolute_difference_in_changes_between_members_as_percent_of_their_mean_size": 22.8}}}, {"quantity": "the mean static electronic polarisability, in Å³", "methods_and_checks": ["ωB97M-V without its VV10 term, in PySCF, with all electrons in x2c-TZVPPall and diffuse functions. The polarisability is the electronic part alone, from the dipole in small static fields. The check that follows covers only the members that are marked as within it. On 16 measured polarisabilities (of hydrides, halides, three metallocenes and OsO4), ωB97M-V is off by a mean of 0.31 Å³ (3.6%), which passes the limit of 6% that was set beforehand, as do its trends."], "members": [{"member": "IrCl", "ωB97M-V": 8.21}, {"member": "IrClBr", "ωB97M-V": 11.5}, {"member": "IrClBr2", "ωB97M-V": 15.4}, {"member": "IrClBr3", "note": "The methods disagree on the spin of IrClBr3: the quartet is lower in PBE0-D3(BJ) and r²SCAN-D4, by up to 0.16 eV. The relaxed IrClBr3 is taken as the doublet in every method.", "ωB97M-V": 19.5}]}]}